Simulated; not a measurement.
{"reaction": "MnCp(CO)2(PMe3) → MnCp(CO)2 + PMe3", "what": "Loss of PMe3 from dicarbonyl(cyclopentadienyl)(trimethylphosphine)manganese as a neutral molecule, in the gas", "ligands": {"Cp": "cyclopentadienyl", "CO": "carbonyl", "PMe3": "trimethylphosphine"}, "about": "Each species is calculated as one uncharged molecule in vacuum, in its lowest form found, whatever its form in a real solid, liquid or vapour. Molecules are chosen to fill series, and some have never been made.", "series": ["Loss of L from MnCp(CO)2L as a neutral molecule, in the gas"], "method": {"program": "The DFT code, in Gaussian basis sets, with all electrons and scalar relativity (X2C).", "structures": "Shapes, conformers and spins were searched with the learned potential OrbMol-v2. The lowest few of each spin were then relaxed in PBE0-D3(BJ), which also gave the harmonic vibrations. That used x2c-TZVPPall on C and H, and the energies' basis on other atoms.", "energies": "Single points on those structures, each with a search for lower electronic states, in x2c-TZVPPall (quadruple zeta from K on) with added diffuse functions, and with no counterpoise correction. Open shells are unrestricted, and so is a singlet where that lowers it. Each species has the spin that is lowest in ωB97M-V, which is the main method. ωB97M(2) is a double hybrid. Its second-order term can fail badly for a partly filled d shell, above all in the first row.", "CCSD(T)": "On restricted Hartree–Fock orbitals, in x2c-TZVPPall, plus MP2's change on going to x2c-QZVPPall with added diffuse functions. Hf to Hg instead have cc-pwCVTZ-PP and cc-pwCVQZ-PP, with core potentials. The valence is correlated, with any shells just under it, and the rest is frozen. It isn't extrapolated to a complete basis.", "thermal_terms": "An ideal gas at 1 bar, of rigid rotors with PBE0-D3(BJ)'s unscaled harmonic vibrations. The entropy of modes under about 100 cm⁻¹ is damped by Grimme's formula. Only one conformer counts, so entropies and free energies of floppy molecules are rough. All the methods share these terms, and the spin–orbit shift.", "charges_and_bond_orders": "Intrinsic charges and spin populations come from the DFT code's own form of intrinsic atomic orbitals, and bond orders are Wiberg–Mayer indices in similar orbitals.", "spin_orbit_coupling": "Only degenerate radicals' first-order lowering is counted, from their PBE0 orbitals, or for a free atom from the DFT code's built-in PBE atom."}, "check_against_measurements": "On 25 measured binding enthalpies of neutral ligands (mostly CO on transition metals, and amines and ethers on group 13), ωB97M-V is off by a mean of 13 kJ/mol (12%), and misses the marks that were set beforehand. Its changes between like molecules are 52% off, and 23 of the 27 clear ones have the right sign. The other methods' mean errors are PBE0-D3(BJ) 14% (a miss), r²SCAN-D4 17% (a miss), ωB97M(2) 27% (a miss), CCSD(T) 9.9% on 18. CCSD(T)'s leaves out 2 cases with a free Cu atom or opposed spins, withheld by a rule made after this check showed that such values can be far off.", "check_of_the_search": "Of 139 random reactions that were searched again, with 2.5 times the effort and other random starts, 0 of 263 species and 2 of 32 saddles came out over 4 kJ/mol lower. The largest fall in a barrier was 41 kJ/mol (13%). The reaction enthalpies moved by a mean of 0.1 kJ/mol (0.04%). That leaves out 1 whose repeat hadn't ended.", "doubts": ["Some of these results are doubtful; see the notes after them."], "products_less_reactants": {"enthalpy_at_298_K_kJ_per_mol": {"ωB97M-V": 189.1, "PBE0-D3(BJ)": 198.0, "r²SCAN-D4": 225.8, "ωB97M(2)": 326.5, "CCSD(T)": 241.4}, "agreement": "The 5 values agree on its sign. They span 137 kJ/mol, or 73% of ωB97M-V's.", "its_parts_kJ_per_mol": {"ωB97M-V electronic energy": 199.7, "spin–orbit shift": 0.0, "PBE0-D3(BJ) zero-point energy": -12.6, "heating to 298 K": 1.9}, "PBE0-D3(BJ)_entropy_at_298_K_J_per_mol_K": 207, "ωB97M-V_Gibbs_energy_at_1_bar_kJ_per_mol": {"298 K": 127, "500 K": 84, "700 K": 41}, "D3(BJ)_dispersion's_part_of_PBE0's_value_kJ_per_mol": 32.9}, "the_broken_bond_in_PBE0-D3(BJ)": {"ligand": "PMe3", "distances_Å": {"Mn–P": 2.187}, "bond_order": 0.64, "relaxed_force_constant_N_per_m": 196, "ligand's_intrinsic_charge_e": 0.32, "ligand's_Bader_charge_e": 0.21, "electronic_energy_to_part_the_unrelaxed_fragments_kJ_per_mol": 252, "their_relaxation_afterwards_kJ_per_mol": {"the rest": -41, "the ligand": -3}}, "ceilings_on_the_rate": {"method": "A rough ceiling, as no path was searched: the equilibrium constant, times the rate at which the two products would rejoin if every collision of hard spheres 5 Å across did so, and at most kT/h. A barrier to rejoining, a change of spin or the need to line up makes the real rate lower, perhaps by powers of ten. It's the forward rate alone, in the high-pressure limit, so a small molecule at a reactor's pressure can be far slower, and a surface far faster. The rates aren't checked against measurements, and an error of 10 kJ/mol changes one 8-fold at 300 °C. The methods share their entropies, whose error can be tenfold too, and isn't in the spread.", "200 °C": {"log10_of_the_rate_per_s": {"ωB97M-V": -0.2, "PBE0-D3(BJ)": -1.2, "r²SCAN-D4": -4.2, "ωB97M(2)": -15.4, "CCSD(T)": -6.0}, "spread_across_methods_in_powers_of_ten": 15.2, "in_ωB97M-V": {"set_by": "the products' parting", "ΔH_kJ_per_mol": 188, "log10_of_the_prefactor_of_exp(−ΔH/RT)_per_s": 20.5}}, "300 °C": {"log10_of_the_rate_per_s": {"ωB97M-V": 3.4, "PBE0-D3(BJ)": 2.6, "r²SCAN-D4": 0.1, "ωB97M(2)": -9.1, "CCSD(T)": -1.3}, "spread_across_methods_in_powers_of_ten": 12.5, "in_ωB97M-V": {"set_by": "the products' parting", "ΔH_kJ_per_mol": 187, "log10_of_the_prefactor_of_exp(−ΔH/RT)_per_s": 20.4}}, "400 °C": {"log10_of_the_rate_per_s": {"ωB97M-V": 6.0, "PBE0-D3(BJ)": 5.3, "r²SCAN-D4": 3.1, "ωB97M(2)": -4.7, "CCSD(T)": 1.9}, "spread_across_methods_in_powers_of_ten": 10.7, "in_ωB97M-V": {"set_by": "the products' parting", "ΔH_kJ_per_mol": 185, "log10_of_the_prefactor_of_exp(−ΔH/RT)_per_s": 20.4}}}, "species": [{"species": "MnCp(CO)2(PMe3)", "name": "dicarbonyl(cyclopentadienyl)(trimethylphosphine)manganese", "formula": "C10H14MnO2P", "spin": "singlet", "spins_tried": ["singlet", "triplet", "quintet"], "starts_relaxed": {"by the learned potential": 46, "by DFT, until clearly higher": 9}, "in_PBE0-D3(BJ)": {"bonds_to_the_centre": [{"ligand": "Cp", "count": 1, "binds": "by 5 of its 5 possible donor atoms", "distances_Å": {"Mn–C": [2.117, 2.117, 2.134, 2.134, 2.134]}, "sum_of_those_bonds'_orders": 1.27, "ligand's_intrinsic_charge_e": -0.37}, {"ligand": "CO", "count": 2, "distances_Å": {"Mn–C": 1.755}, "bond_order": 1.11, "relaxed_force_constant_N_per_m": 362, "ligand's_intrinsic_charge_e": -0.21}, {"ligand": "PMe3", "count": 1, "distances_Å": {"Mn–P": 2.187}, "bond_order": 0.64, "relaxed_force_constant_N_per_m": 196, "ligand's_intrinsic_charge_e": 0.32}], "angles_degrees": {"C–Mn–C": [93], "C–Mn–Cp": [125], "C–Mn–P": [90], "Cp–Mn–P": [124]}, "centre's_charge_e": {"intrinsic": 0.46, "Bader": 0.82}, "dipole_moment_D": 4.18, "highest_filled_level_eV": -5.88, "orbital_gap_eV": 5.48, "zero_point_energy_kJ_per_mol": 573.8, "entropy_at_298_K_J_per_mol_K": 519, "strongest_harmonic_infrared_bands_[cm⁻¹,km/mol]": [[633, 62], [656, 68], [966, 152], [1996, 996], [2047, 848]], "atoms_Å": "Mn 0.000 0.000 0.000; C 1.943 0.270 -0.796; C 1.238 1.491 -0.852; C 0.906 1.873 0.478; C 1.408 0.874 1.345; C 2.054 -0.117 0.569; H 2.324 -0.279 -1.642; H 0.989 2.037 -1.748; H 0.372 2.763 0.771; H 1.328 0.877 2.421; H 2.544 -1.001 0.943; C -1.432 0.607 -0.814; O -2.358 1.034 -1.353; C -0.161 -1.594 -0.717; O -0.235 -2.644 -1.191; C -1.870 0.686 2.776; P -1.232 -0.636 1.690; C -0.447 -1.768 2.889; C -2.761 -1.541 1.289; H -2.488 1.360 2.183; H -2.466 0.280 3.597; H -1.040 1.260 3.188; H 0.447 -1.304 3.307; H -0.144 -2.677 2.368; H -1.128 -2.028 3.702; H -3.309 -1.817 2.192; H -2.511 -2.444 0.730; H -3.396 -0.917 0.659"}}, {"species": "MnCp(CO)2", "name": "dicarbonyl(cyclopentadienyl)manganese", "formula": "C7H5MnO2", "spin": "triplet", "⟨S²⟩_in_ωB97M-V": 2.038, "spins_tried": ["singlet", "triplet", "quintet"], "electronic_energies_of_other_low_spins_over_this_one_kJ_per_mol": {"broken-symmetry singlet (a mixture of spins, with ⟨S²⟩ = 0.27 in ωB97M-V)": {"ωB97M-V": 22.6, "PBE0-D3(BJ)": 28.7, "r²SCAN-D4": 14.8, "ωB97M(2)": -17.4}}, "starts_relaxed": {"by the learned potential": 78, "by DFT, until clearly higher": 3}, "in_PBE0-D3(BJ)": {"bonds_to_the_centre": [{"ligand": "Cp", "count": 1, "binds": "by 5 of its 5 possible donor atoms", "distances_Å": {"Mn–C": [2.129, 2.13, 2.175, 2.175, 2.177]}, "sum_of_those_bonds'_orders": 1.15, "ligand's_intrinsic_charge_e": -0.43}, {"ligand": "CO", "count": 1, "distances_Å": {"Mn–C": 1.814}, "bond_order": 0.99, "relaxed_force_constant_N_per_m": 247, "ligand's_intrinsic_charge_e": -0.15}, {"ligand": "CO", "count": 1, "distances_Å": {"Mn–C": 1.826}, "bond_order": 0.97, "relaxed_force_constant_N_per_m": 238, "ligand's_intrinsic_charge_e": -0.15}], "angles_degrees": {"C–Mn–C": [102], "C–Mn–Cp": [128, 129]}, "centre's_charge_e": {"intrinsic": 0.73, "Bader": 0.96}, "centre's_intrinsic_spin_population": 1.99, "dipole_moment_D": 2.12, "highest_filled_level_eV": -5.94, "orbital_gap_eV": 3.37, "zero_point_energy_kJ_per_mol": 265.8, "entropy_at_298_K_J_per_mol_K": 411, "strongest_harmonic_infrared_bands_[cm⁻¹,km/mol]": [[560, 95], [634, 60], [828, 60], [2018, 1912], [2112, 825]], "atoms_Å": "Mn 0.000 0.000 0.000; C -0.687 -1.581 1.326; C 0.251 -2.077 0.394; C 1.490 -1.394 0.613; C 1.300 -0.486 1.677; C -0.050 -0.577 2.096; H -1.722 -1.875 1.408; H 0.080 -2.856 -0.333; H 2.410 -1.571 0.079; H 2.036 0.197 2.072; H -0.509 0.004 2.881; C 0.334 -0.009 -1.783; O 0.580 -0.080 -2.898; C -0.917 1.564 0.215; O -1.496 2.531 0.409"}}, {"species": "PMe3", "name": "trimethylphosphine", "formula": "C3H9P", "smiles": "CP(C)C", "spin": "singlet"}], "notes_on_the_results": {"doubts": ["ωB97M-V's reaction energy is 52 kJ/mol below CCSD(T)'s 252 (both electronic), so the main value is unsure.", "The reaction energy by ωB97M(2) lies 101 kJ/mol outside the range of ωB97M-V, PBE0-D3(BJ) and r²SCAN-D4. Either side may be wrong, as where one determinant describes a species badly.", "The methods disagree on the spin of MnCp(CO)2: the broken-symmetry singlet (a mixture of spins, with ⟨S²⟩ = 0.27 in ωB97M-V) is lower in ωB97M(2). Every value is for the triplet."]}, "run_times": ["search over shapes, conformers and spins, with the learned potential OrbMol-v2, 3 runs (13 to 28 atoms): 17 to 447 s each on 4 vCPUs (AMD EPYC).", "PBE0-D3(BJ) relaxations and vibrations, in the DFT code (28 atoms): 2,499 s on 16 vCPUs (AMD EPYC).", "single points in four functionals, with PBE0's charges and bond orders, in the DFT code (28 atoms): 827 s on 16 vCPUs (AMD EPYC).", "PBE0-D3(BJ) relaxations and vibrations, in the DFT code (15 atoms): 1,215 s on 8 vCPUs (AMD EPYC).", "single points in four functionals, with PBE0's charges and bond orders, in the DFT code, 2 runs (15 atoms): 337 to 464 s each on 8 vCPUs (AMD EPYC).", "PBE0-D3(BJ) relaxations and vibrations, in the DFT code (13 atoms): 23 s on 4 vCPUs (AMD EPYC).", "single points in four functionals, with PBE0's charges and bond orders, in the DFT code (13 atoms): 56 s on 4 vCPUs (AMD EPYC).", "CCSD(T) in a triple-zeta basis, and MP2 in a quadruple-zeta one, in the DFT code, 2 runs (15 to 28 atoms): 97 to 142 s each on one H200.", "CCSD(T) in a triple-zeta basis, and MP2 in a quadruple-zeta one, in the DFT code (13 atoms): 18 s on 16 vCPUs (AMD EPYC).", "PBE0-D3(BJ) single points of the two unrelaxed fragments, in the DFT code (15 atoms): 32 s on 8 vCPUs (AMD EPYC)."]}